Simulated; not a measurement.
{"formula": "Tl2Ag2GeTe4", "space_group": "Fmm2", "property": "relaxed structure and formation energy", "method": {"name": "r²SCAN+rVV10", "program": "our DFT code"}, "notes": ["A learned potential took the relaxation's first steps, and DFT finished it. No distortion of lower symmetry was looked for, except any that an order of spins or orbitals brings, so the crystal may be unstable against one.", "The values with spin–orbit coupling rest on a further run, with no atom moved. All the others leave it out. In our tests on six compounds, our DFT code and VASP differed by 0.01 eV per atom on average in the coupling's effect on the formation energy.", "The hull is built from a list of measured and predicted phases of these elements, in the same method. Most of those were relaxed by a learned potential and then loosely by DFT, which in a few left the potential's cell as it was.", "In our tests the cohesive energies of 22 transition metals missed by 0.4 eV per atom on average, and a compound carries its elements' errors in proportion.", "Without spin–orbit coupling, which lowers free atoms of Tl, Pb, Bi and Po, the cohesive energy is too high.", "A label such as Te1 counts that element's sites, in the structure's order.", "Our list of phases has no other structure of this formula, so none was compared.", "r²SCAN+rVV10 puts Cu's and Ag's filled d levels too high, so such a compound's gap is typically 0.6 to 1.1 eV too narrow, and can close."], "caution": "Some of these results are doubtful; see the notes after them.", "structure": {"cell": {"a": 11.772, "b": 12.237, "c": 7.399}, "sites": [["Tl", "8b", 0.25, 0.25, 0], ["Ag", "8c", 0, 0.1161, 0.097], ["Ge", "4a", 0, 0, 0.5175], ["Te", "8c", 0, 0.1677, 0.7352], ["Te", "8d", 0.1749, 0, 0.2983]], "relaxed_in": "r²SCAN+rVV10", "before_relaxation": {"source": "a calculated one, made by putting other elements into a structure from the Materials Project or the Crystallography Open Database and relaxing it with the learned potential PET-OMat", "space_group": "Fmm2", "cell": {"a": 12.205, "b": 12.39, "c": 7.526}, "sites": [["Tl", "8b", 0.25, 0.25, 0], ["Ag", "8c", 0, 0.1159, 0.1012], ["Ge", "4a", 0, 0, 0.5265], ["Te", "8c", 0, 0.1689, 0.7418], ["Te", "8d", 0.1685, 0, 0.3043]]}}, "values": {"formation_energy_eV_per_atom": -0.194, "energy_above_hull_meV_per_atom": 0, "cohesive_energy_eV_per_atom": 2.99, "band_gap_eV": 0.3, "gap_is_direct": false, "least_direct_gap_eV": 0.53, "density_g_per_cm3": 7.52, "volume_Å3_per_atom": 29.61, "magnetic_order": "none", "formation_energy_with_spin_orbit_eV_per_atom": -0.163, "band_gap_with_spin_orbit_eV": 0.22, "least_direct_gap_with_spin_orbit_eV": 0.4, "dimensions_of_bonding": 3, "is_polar": true, "nearest_neighbours_Å": {"Ge–Te": 2.61, "Ag–Te": 2.75, "Tl–Ag": 3.44}, "neighbours": {"Tl": "2 Ag at 3.44 Å, 6 Te (2 at 3.52, 2 at 3.56 and 2 at 3.68 Å) and 2 Tl at 3.70 Å [2 more Te at 3.87 Å]", "Ag": "4 Te (1 at 2.75, 1 at 2.84 and 2 at 2.91 Å), 1 Ag at 2.84 Å, 1 Ge at 3.42 Å and 2 Tl at 3.44 Å", "Ge": "4 Te (2 at 2.61 and 2 at 2.62 Å) [GeTe₄ tetrahedron, angles 104 to 112°]", "Te1": "1 Ge at 2.61 Å, 2 Ag at 2.75 and 2.84 Å and 4 Tl (2 at 3.56 and 2 at 3.68 Å)", "Te2": "1 Ge at 2.62 Å, 2 Ag at 2.91 Å and 2 Tl at 3.52 Å"}, "lowest_mixture_of_other_formulas": [{"formula": "Tl2GeTe3", "space_group": "Pnma", "share_of_atoms": 0.444, "formation_energy_eV_per_atom": -0.247, "structure_is_from": "the Materials Project"}, {"formula": "Tl4Ag18Te11", "space_group": "I4mm", "share_of_atoms": 0.407, "formation_energy_eV_per_atom": -0.154, "structure_is_from": "the Materials Project"}, {"formula": "Tl2GeTe5", "space_group": "P4/mbm", "share_of_atoms": 0.099, "formation_energy_eV_per_atom": -0.189, "structure_is_from": "the Materials Project"}, {"formula": "GeTe", "space_group": "R-3m", "share_of_atoms": 0.049, "formation_energy_eV_per_atom": -0.069, "structure_is_from": "Alexandria"}], "energy_above_that_mixture_meV_per_atom": 0}, "notes_on_the_results": {"notes": ["With a gap as narrow as this crystal's, r²SCAN+rVV10 can put the wrong valley lowest, as it does in Ge.", "Through its 6 Te, Tl shares edges with 4 Tl, 4 Ag and 2 Ge, and corners with 6 Tl (Tl–Te–Tl 121 to 148°), 4 Ag and 2 Ge. Through its 4 Te, Ag shares edges with 4 Tl, 1 Ag and 1 Ge, and corners with 4 Tl, 2 Ag (Ag–Te–Ag 124°) and 2 Ge. Through its 4 Te, Ge shares edges with 4 Tl and 2 Ag, and corners with 4 Tl and 4 Ag.", "The formation energy is relative to hcp Tl, fcc Ag, diamond Ge and trigonal Te.", "No moments survive from a start with parallel spins.", "The band gap is indirect, from the zone-boundary point k = (1, 1, 0) to a point near k = (1, 0, 0.24). The least direct gap lies at a point near k = (0, 0.01, 0.86). Here k is in the reciprocal axes of the conventional cell.", "Spin–orbit coupling changes the gap by at most a third, and on average narrows the direct gaps by under a third of the least one, so the bands are taken not to be inverted by it."], "on_the_method": {"known_error": "On compounds with a large volume per atom in our tests, it missed measured formation enthalpies by 0.06 eV per atom and volumes by 1.7% on average. Its competing phases and elements may have used any of our builds. Put on one zero, their energies agreed within 0.13 meV per atom in nine of ten, but about one magnetic run in fifty ended in another state."}}, "run_times": {"relaxation_and_ground_state": ["Our DFT code, r²SCAN+rVV10 single point, 3 runs (9 atoms): from 13 s (45 k-points) to 30 s (6×6×6 k-mesh) on 4 vCPUs (Intel Xeon), summing to 62 s.", "Our DFT code, r²SCAN+rVV10 relaxation, 2 runs (9 atoms): 16 s (189 k-points, 2 steps) and 28 s (4×4×4 k-mesh, 8 steps) on 16 vCPUs (Intel Xeon).", "Our DFT code, r²SCAN+rVV10 single point with band energies (9 atoms, 105 k-points, bands at 97 k-points): 36 s on 16 vCPUs (Intel Xeon).", "Our DFT code, r²SCAN+rVV10 single point with band energies, 2 runs (9 atoms, 105 k-points): 27 s (bands at 17 k-points) and 37 s (bands at 37 k-points) on 4 vCPUs (Intel Xeon).", "Our DFT code, r²SCAN+rVV10+SOC single point with band energies, 2 runs (9 atoms, 45 k-points): 21 s (bands at 12 k-points) and 41 s (with a search for the band edges over many further k-points) on 16 vCPUs (Intel Xeon).", "Together these used 46 vCPU-minutes."]}}